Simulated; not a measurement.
{"formula": "Ca3Ti2Si3O12", "space_group": "Ia-3d", "property": "relaxed structure and formation energy", "method": {"name": "r²SCAN+U (U = 1.4 eV on Ti)", "program": "dft", "known_error": "On oxides and halides with a U in our tests, it missed measured formation enthalpies by 0.03 eV per atom and volumes by 1% on average. Its competing phases and elements may have used any of our builds. Put on one zero, their energies agreed within 0.13 meV per atom in nine of ten, but about one magnetic run in fifty ended in another state."}, "notes": ["A learned potential took the relaxation's first steps, and DFT finished it. No distortion of lower symmetry was looked for, except any that an order of spins or orbitals brings, so the crystal may be unstable against one.", "The hull is built from a list of measured and predicted phases of these elements, in the same method. Most of those were relaxed by a learned potential and then loosely by DFT, which in a few left the potential's cell as it was.", "The energies of the metals with a U, and of O₂, F₂ and Cl₂, each have a shift that is fitted to measured formation enthalpies.", "The formation energy is relative to fcc Ca, Ti's fitted energy, diamond Si and O₂'s fitted energy.", "Our list of phases has no other structure of this formula, so none was compared.", "The relaxed crystal is itself among the listed phases, one from the Materials Project.", "In our tests on six oxides and oxyhalides of Ti or V with one d electron, the gap in r²SCAN with a U was 0.1 to 0.7 eV too narrow in three, but about 0.8 too wide in the three whose measured gaps are only 0.1 to 0.2 eV.", "r²SCAN+U can choose the wrong magnetic order, or give one to a crystal that really has none.", "A U can give moments to a compound with one d electron that really has none, as it does the metal SrVO₃, and VO₂, whose ions really pair."], "caution": "Some of these results are doubtful; see the notes after them.", "structure": {"cell": {"a": 12.166}, "sites": [["Ca", "24c", 0.125, 0, 0.25], ["Ti", "16a", 0, 0, 0], ["Si", "24d", 0.375, 0, 0.25], ["O", "96h", 0.0403, 0.0485, 0.6567]], "relaxed_in": "r²SCAN+U (U = 1.4 eV on Ti)", "before_relaxation": {"source": "a calculated one from the Materials Project", "space_group": "Ia-3d", "cell": {"a": 12.274}, "sites": [["Ca", "24c", 0.125, 0, 0.25], ["Ti", "16a", 0, 0, 0], ["Si", "24d", 0.375, 0, 0.25], ["O", "96h", 0.04, 0.0479, 0.6562]]}}, "values": {"formation_energy_eV_per_atom": -3.361, "energy_above_hull_meV_per_atom": 0, "band_gap_eV": 1.99, "gap_is_direct": true, "least_direct_gap_eV": 1.99, "density_g_per_cm3": 3.63, "volume_Å3_per_atom": 11.26, "magnetic_order": "antiferromagnetic", "kind_of_order_is_decided_in_this_method": false, "net_moment_μB_per_formula_unit": 0.0, "dimensions_of_bonding": 3, "is_polar": false, "nearest_neighbours_Å": {"Si–O": 1.64, "Ti–O": 2.06, "Ca–O": 2.38}, "neighbours": {"Ca": "8 O (4 at 2.38 and 4 at 2.53 Å)", "Ti": "6 O at 2.06 Å [TiO₆ octahedron]", "Si": "4 O at 1.64 Å [SiO₄ tetrahedron, angles 102 to 113°]", "O": "1 Si at 1.64 Å, 1 Ti at 2.06 Å (Si–O–Ti 133°) and 2 Ca at 2.38 and 2.53 Å"}, "shortest_distances_of_other_pairs_Å": {"Ca–Si": 3.04, "Ca–Ti": 3.4, "Ti–Si": 3.4, "Ca–Ca": 3.73, "Si–Si": 3.73}, "lowest_mixture_of_other_formulas": [{"formula": "CaSiO3", "space_group": "P-1", "share_of_atoms": 0.75, "formation_energy_eV_per_atom": -3.365, "structure_is_from": "the Materials Project"}, {"formula": "Ti2O3", "space_group": "Immm", "share_of_atoms": 0.25, "formation_energy_eV_per_atom": -3.146, "structure_is_from": "OQMD"}], "energy_above_that_mixture_meV_per_atom": -51}, "notes_on_the_results": {"notes": ["Through its 8 O, Ca shares edges with 4 Ca, 4 Ti and 2 Si, and corners with 4 Si. Through its 6 O, Ti shares edges with 6 Ca, and corners with 6 Si. Through its 4 O, Si shares edges with 2 Ca, and corners with 4 Ca and 4 Ti.", "The magnetic order is undecided, since the lowest states are too close to rank with confidence.", "The gap depends on the order: in r²SCAN+U and on the same k-points, another state, with a net moment of 0.5 μB per formula unit, has a gap that is 0.06 eV narrower.", "Occupations of the d shells' natural orbitals, out of 1 for each spin, with U = 1.4 eV on Ti: Ti, majority 0.98, 0.22 × 2, 0.10 × 2 and minority 0.20 × 2, 0.09 × 2, 0.07.", "The electrons with a U may settle in several states, and this is the lowest that a search found in this cell.", "The band gap is direct, at H."]}, "run_times": {"relaxation_and_ground_state": ["The learned potential PET-MAD, first guess at the structure, which DFT may not use (80 atoms): 37 s on 4 vCPUs (AMD EPYC).", "r²SCAN+U single point, 5 runs (80 atoms, spin-polarised): from 40 s (2×2×2 k-mesh, light settings) to 80 s (3×3×3 k-mesh) on 4 vCPUs (Intel Xeon), summing to 4.9 min.", "r²SCAN+U single point, 18 runs: from 11 s (80 atoms, 3×3×3 k-mesh, light settings) to 70 s (160 atoms, 2×2×2 k-mesh, spin-polarised, light settings) on 16 vCPUs, summing to 11 min.", "r²SCAN+U single point (80 atoms, 4×4×4 k-mesh, spin-polarised): 4 s on one H100 GPU.", "r²SCAN+U search for the lowest filling of the orbitals (80 atoms, 2×2×2 k-mesh, spin-polarised, light settings): 6.2 min on 16 vCPUs (AMD EPYC).", "r²SCAN+U search for the lowest filling of the orbitals (80 atoms, 2×2×2 k-mesh, spin-polarised, light settings): 56 s on 4 vCPUs (AMD EPYC 9R45).", "r²SCAN+U relaxation (80 atoms, 3×3×3 k-mesh, spin-polarised, 6 steps): 25 s on 16 vCPUs (AMD EPYC).", "r²SCAN+U single point with band energies (80 atoms, 4×4×4 k-mesh, bands at 8 k-points, spin-polarised): 33 s on 16 vCPUs (AMD EPYC).", "r²SCAN+U single point with band energies (80 atoms, 4×4×4 k-mesh, bands at 2 k-points, spin-polarised): 60 s on 4 vCPUs (AMD EPYC).", "Together these used 5.3 vCPU-hours and 4 s of an H100."]}}